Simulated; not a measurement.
{"formula": "NaBr", "space_group": "Fm-3m", "property": "relaxed structure and ground state", "method": {"name": "SCAN", "program": "VASP 6.6.1", "in_general": "The crystal is relaxed with density functional theory in VASP, a plane-wave PAW code, using SCAN, a meta-GGA functional, with spin. DFT starts from a learned potential's guess (PET-MAD or PET-OMat) where that lies near the starting structure, and from the starting structure too where the guess goes far. A few collinear magnetic orders are tried wherever a moment survives, and the relaxation keeps the starting symmetry unless such an order lowers it. All this is at 0 K, for perfectly ordered crystals, without zero-point energy, spin–orbit coupling, a Hubbard U or long-range dispersion forces. VASP gives the energies, forces and stresses, and our own optimiser moves the atoms and the cell, with the stress corrected for the finite cutoff."}, "values": {"volume_Å3_per_atom": 25.81, "density_g_per_cm3": 3.31, "formation_energy_eV_per_atom": -1.793, "band_gap_eV": 5.0, "least_direct_gap_eV": 5.0, "magnetic_order": "none"}, "structure": {"cell": {"a": 5.91}, "sites": [["Na", "4a", 0, 0, 0], ["Br", "4b", 0.5, 0.5, 0.5]], "relaxed_in": "SCAN", "starting_structure": "a measured one from the Crystallography Open Database", "before_relaxation": {"space_group": "Fm-3m", "cell": {"a": 5.974}, "sites": [["Na", "4a", 0, 0, 0], ["Br", "4b", 0.5, 0.5, 0.5]]}}, "measured": ["Measured at 305 K: a = 5.974 Å (Deshpande, Acta Crystallographica, 1961; COD 9007464). The relaxed volume is 3.2% smaller."], "notes_on_the_results": {"notes": ["Relaxed NaBr: space group Fm-3m, 2 atoms in the primitive cell, 25.81 Å³ per atom, 3.31 g/cm³", "Neighbours: Na has 6 Br at 2.96 Å [NaBr₆ octahedron]. Br has 6 Na at 2.96 Å.", "Formation energy: −1.793 eV per atom, from bcc Na (space group Im-3m) and solid Br₂ (space group Cmce).", "Magnetism: no moments survive from a start with parallel spins.", "Band gap (SCAN): 5.00 eV, direct, at Γ."]}, "run_times": {"this_calculation": ["VASP, SCAN single point, 2 runs (2 atoms): 24 s (5×5×5 k-mesh, spin-polarised, light settings) and 35 s (7×7×7 k-mesh) on 4 vCPUs.", "The learned potential PET-OMat, finite-difference Hessian to precondition DFT's relaxation (2 atoms): 9 s on 4 vCPUs (AMD EPYC).", "VASP, SCAN relaxation (2 atoms, 5×5×5 k-mesh, 2 steps): 69 s on 4 vCPUs (AMD EPYC).", "VASP, SCAN single point with band energies (2 atoms, 6×6×6 k-mesh, bands at 47 k-points): 71 s on 4 vCPUs (Intel Xeon).", "Together these used 14 vCPU-minutes."]}}